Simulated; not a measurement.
{"formula": "SrCoPuO5", "space_group": "C2/c", "property": "relaxed structure and formation energy", "method": {"name": "r²SCAN+U (U = 2.3 eV on Co)", "program": "dft", "known_error": "On oxides and halides with a U in our tests, it missed measured formation enthalpies by 0.03 eV per atom and volumes by 1% on average."}, "notes": ["A learned potential took the relaxation's first steps, and DFT finished it. No distortion of lower symmetry was looked for, except any that an order of spins or orbitals brings, so the crystal may be unstable against one.", "The values with spin–orbit coupling rest on a further run, with no atom moved and the spins started along c. All the others leave it out. With Pa to Cm we haven't tested the coupling's effect on the formation energy against measurement, and it can differ much between functionals and between programs.", "The hull is built from a list of measured and predicted phases of these elements, in the same method. Most of those were relaxed by a learned potential and then loosely by DFT, which in a few left the potential's cell as it was.", "The energies of the metals with a U, and of O₂, F₂ and Cl₂, each have a shift that is fitted to measured formation enthalpies.", "The density takes Pu's mass number as 244.", "A label such as O1 counts that element's sites, in the structure's order.", "Our list of phases has no other structure of this formula, so none was compared.", "A partly filled 5f shell has several states in r²SCAN, and a calculation can end in one that is up to 0.1 eV per atom above the lowest, with another gap and another ranking of the magnetic orders.", "The moments on plutonium are the spins alone, without the orbital moment, which opposes the spin and is usually as large or larger. The real moments on plutonium, and their order, may be quite different, or they may vanish.", "Plutonium has no stable isotope, so this crystal is radioactive.", "r²SCAN+U can choose the wrong magnetic order, or give one to a crystal that really has none."], "caution": "Some of these results are doubtful; see the notes after them.", "structure": {"cell": {"a": 7.042, "b": 9.592, "c": 7.931, "beta": 114.82}, "sites": [["Sr", "4e", 0, 0.3281, 0.25], ["Co", "4e", 0, 0.6884, 0.25], ["Pu", "4a", 0, 0, 0], ["O", "4e", 0, 0.0731, 0.25], ["O", "8f", 0.0991, 0.2007, 0.5991], ["O", "8f", 0.1975, 0.4498, 0.9091]], "relaxed_in": "r²SCAN+U (U = 2.3 eV on Co)", "before_relaxation": {"source": "a calculated one from the Alexandria database", "space_group": "C2/c", "cell": {"a": 7.174, "b": 9.661, "c": 7.979, "beta": 115.56}, "sites": [["Sr", "4e", 0, 0.3275, 0.25], ["Co", "4e", 0, 0.6885, 0.25], ["Pu", "4a", 0, 0, 0], ["O", "4e", 0, 0.0706, 0.25], ["O", "8f", 0.0961, 0.2014, 0.5978], ["O", "8f", 0.1985, 0.4497, 0.905]]}}, "values": {"formation_energy_eV_per_atom": -2.583, "energy_above_hull_meV_per_atom": 111, "band_gap_eV": 0.71, "gap_is_direct": false, "least_direct_gap_eV": 0.74, "density_g_per_cm3": 6.43, "volume_Å3_per_atom": 15.2, "magnetic_order": "ferromagnetic", "kind_of_order_is_decided_in_this_method": true, "net_moment_μB_per_formula_unit": 5.0, "formation_energy_with_spin_orbit_eV_per_atom": -2.646, "band_gap_with_spin_orbit_eV": 0.64, "dimensions_of_bonding": 3, "is_polar": false, "nearest_neighbours_Å": {"Co–O": 1.94, "Pu–O": 2.0, "Sr–O": 2.45}, "neighbours": {"Sr": "7 O at 2.45 to 2.83 Å", "Co": "4 O (2 at 1.94 and 2 at 1.95 Å) [CoO₄ tetrahedron, angles 94 to 115°]", "Pu": "6 O (2 at 2.00, 2 at 2.09 and 2 at 2.10 Å) [PuO₆ octahedron, angles 85 to 95°]", "O1": "2 Pu at 2.10 Å (141° apart) and 1 Sr at 2.45 Å", "O2": "1 Co at 1.94 Å, 1 Pu at 2.09 Å and 2 Sr at 2.58 and 2.83 Å", "O3": "1 Co at 1.95 Å, 1 Pu at 2.00 Å and 1 Sr at 2.57 Å"}, "shortest_distances_of_other_pairs_Å": {"Sr–Co": 3.46, "Co–Pu": 3.59, "Sr–Pu": 3.63, "Pu–Pu": 3.97}, "lowest_mixture_of_other_formulas": [{"formula": "Sr5Pu5O18", "space_group": "P-1", "share_of_atoms": 0.583, "formation_energy_eV_per_atom": -3.295, "structure_is_by_analogy": true}, {"formula": "Co3O4", "space_group": "Fd-3m", "share_of_atoms": 0.292, "formation_energy_eV_per_atom": -1.309, "structure_is_from": "the Materials Project"}, {"formula": "SrPuO4", "space_group": "Pbcm", "share_of_atoms": 0.125, "formation_energy_eV_per_atom": -3.118, "structure_is_by_analogy": true}], "energy_above_that_mixture_meV_per_atom": 111}, "notes_on_the_results": {"notes": ["Through its 7 O, Sr shares edges with 2 Sr, 1 Co and 4 Pu, and corners with 4 Co. Through its 4 O, Co shares an edge with 1 Sr, and corners with 4 Sr and 4 Pu. Through its 6 O, Pu shares edges with 4 Sr, and corners with 4 Co and 2 Pu (Pu–O–Pu 141°).", "The formation energy is relative to fcc Sr (ferromagnetic in r²SCAN, unlike the real metal; the moments lower that metal by about 8 meV per Sr atom), Co's fitted energy, distorted δ-Pu (not its usual form, antiferromagnetic in r²SCAN, unlike the real metal) and O₂'s fitted energy.", "Occupations of the d shells' natural orbitals, out of 1 for each spin, with U = 2.3 eV on Co: Co, majority 0.99 × 3, 0.98, 0.97 and minority 0.99, 0.98, 0.13, 0.11, 0.10.", "The electrons with a U may settle in several states, and this is the lowest that a search found in this cell.", "The band gap is indirect, from the zone-boundary point k = (0.5, 0.5, −0.5) to Γ. Both edges of the gap belong to the majority spin. The least direct gap within one spin lies at Γ. r²SCAN puts the filled 5f levels of plutonium too high and the empty ones too low, so the real gap may be much wider than r²SCAN's, as it was by 1.5 to 2 eV in our tests of three dioxides. Here k is in the reciprocal axes of the conventional cell."]}, "run_times": {"relaxation_and_ground_state": ["The learned potential PET-OMat, first guess at the structure, which DFT may not use (16 atoms): 8 s on 4 vCPUs (Intel Xeon).", "r²SCAN+U single point, 10 runs (16 atoms): from 19 s (48 k-points, light settings) to 77 s (48 k-points, spin-polarised, light settings) on 4 vCPUs (Intel Xeon), summing to 7.7 min.", "r²SCAN+U single point, 24 runs (spin-polarised): from 26 s (16 atoms, 48 k-points, light settings) to 5.4 min (64 atoms, 16 k-points, light settings) on 16 vCPUs (Intel Xeon), summing to 35 min.", "r²SCAN+U search for the lowest filling of the orbitals, 2 runs (16 atoms, 12 k-points, spin-polarised, light settings): 19 to 94 s each on 4 vCPUs (Intel Xeon).", "r²SCAN+U relaxation, 2 runs (spin-polarised): 3.0 min (16 atoms, 84 k-points, 8 steps) and 6.5 min (32 atoms, 40 k-points, 9 steps) on 16 vCPUs (Intel Xeon).", "r²SCAN+U single point with band energies, 3 runs (16 atoms, spin-polarised): from 36 s (48 k-points, bands at 18 k-points) to 99 s (160 k-points, bands at 197 k-points) on 16 vCPUs (Intel Xeon), summing to 3.5 min.", "r²SCAN+U+SOC single point with band energies (16 atoms, 48 k-points, bands at 18 k-points): 2.1 min on 16 vCPUs (Intel Xeon).", "Together these used 14 vCPU-hours."]}}